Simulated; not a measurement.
{"formula": "Ti4CNS2", "space_group": "P-3m1", "property": "plasma frequency and Fermi velocity", "method": {"name": "r²SCAN", "program": "The DFT code and BoltzTraP2 26.3.1", "known_error": "In our tests on 28 metals, its plasma frequencies missed the measured ones by 13% in the median and were mostly too high, most of all in the magnets Fe and FeSn, at 1.7 and 2.6 times the measured."}, "notes": ["BoltzTraP2 interpolated the bands from 1554 irreducible k-points. The sums over the Fermi surface are at 300 K, without spin–orbit coupling. The plasma frequency is Drude's, unscreened. All electrons are taken to have one mean free path λ, which isn't calculated. Correlations that make electrons heavier are left out."], "values": {"plasma_frequency_eV": 3.72, "rms_fermi_velocity_1e5_m_per_s": 3.94, "resistivity_times_mean_free_path_1e-16_ohm_m2": 14.9, "lowest_plasma_frequency_eV": 3.26, "highest_plasma_frequency_eV": 3.93, "resistivity_times_mean_free_path_along_best_axis_1e-16_ohm_m2": 13.3, "resistivity_times_mean_free_path_along_worst_axis_1e-16_ohm_m2": 19.8}, "structure": {"cell": {"a": 3.201, "c": 11.098}, "sites": [["Ti", "2d", "1/3", "2/3", 0.0994], ["Ti", "2d", "1/3", "2/3", 0.4058], ["C", "1a", 0, 0, 0], ["N", "1b", 0, 0, 0.5], ["S", "2d", "1/3", "2/3", 0.7467]], "relaxed_in": "r²SCAN", "starting_structure": "a calculated one from the Open Quantum Materials Database"}, "ground_state": {"method": "r²SCAN", "program": "dft", "energy_above_hull_meV_per_atom": 17, "magnetic_order": "none"}, "notes_on_the_results": {"notes": ["The plasma frequency is 3.93 eV in the ab plane and 3.26 along c, with a root mean square of 3.72. On their own k-mesh, these sums have 0.42 states per eV and atom at the Fermi level.", "The resistivity times λ is 13.3 × 10⁻¹⁶ Ω m² in the ab plane and 19.8 along c, with a harmonic mean of 14.9."]}, "run_times": {"this_property": ["r²SCAN single point with band energies, 2 runs (8 atoms, 576 k-points): 12 s (bands at 101 k-points) and 14 s (bands at 216 k-points) on 4 vCPUs (AMD EPYC).", "r²SCAN single point with band energies, 5 runs (8 atoms, 576 k-points): from 8 s (bands at 705 k-points) to 14 s (bands at 1,554 k-points) on 16 vCPUs (AMD EPYC), summing to 51 s.", "BoltzTraP2, band interpolation and Boltzmann transport, 4 runs (8 atoms): from 5 s (5 bands, 101 irreducible k-points) to 20 s (6 bands, 1,554 irreducible k-points) on 4 vCPUs (AMD EPYC), summing to 38 s.", "Together these used 18 vCPU-minutes."]}}